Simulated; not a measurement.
{"formula": "Al2O3", "space_group": "R-3c", "property": "a dopant's or impurity's charge states, levels and formation energy", "of": {"defect": "K on Al's site"}, "series": ["Guests on Al's site in Al2O3 (R-3c)", "K on Al's site in different crystals"], "results": {"r²SCAN": {"method": {"name": "r²SCAN supercell at one k-point, searched from several starting structures in PBEsol, corrected for its size, and set against HSE06's band edges, with the energies of the states that are stable or nearly so from a larger supercell of 190 atoms", "program": "VASP 6.6.1 for the supercells and the alignment of the band edges, and our DFT code for the host's permittivities, gap in HSE06 and competing phases, with our own scripts for the search, the relaxations and the size correction", "known_error": "As it's run here, against 16 measured levels of s and p elements on a site (12 in Si or Ge), this method was 0.09 eV off on average, or 7% of the gap (34% at worst), where guessing mid-gap is 31% off. That passed our mark. It gave no value for 2 more. The tests of the method as it's run here weren't blind: the calculation, and our rules for which values count, were refined after results on those cases had been seen, though nothing was fitted to them. Localised holes have come out as much as 0.8 eV too deep, which for Zn in Ga₂O₃ was 108% of the measured depth. Formation energies were checked only for 8 interstitial 3d metals in Si, and were 0.43 eV (16%) from measured ones on average, and mostly too low.", "formation_energies": "They are VASP's, all lowered by 0.06 eV, which is our DFT code's difference from it on single points at a charge of −2, each with its own elements. That is because VASP's PAW files here are lighter."}, "values": {"host_band_gap_in_HSE06_eV": 8.11, "stable_charges": [0, -1, -2], "further_charges_may_be_stable": true, "transition_levels": [{"charges": "0/-1", "above_valence_band_eV": null, "below_conduction_band_eV": null}, {"charges": "-1/-2", "rests_on": "the carrier's orbital in the distorted cell without it, which avoids self-interaction", "above_valence_band_eV": 3.04, "below_conduction_band_eV": 5.07, "kind": "hole localised at the defect"}], "formation_energy_with_fermi_level_at_valence_band_top_eV": {"0": null, "-1": 9.29, "-2": 12.33}, "formation_energy_with_fermi_level_in_mid_gap_eV": 4.22, "growth_for_these_energies": {"favours_the_defect": "most", "chemical_potentials_from_elements_at_0_K_eV": {"K": -2.77, "Al": -6.62}, "in_equilibrium_with": ["O₂ gas at 1000 K and 1 bar", "solid KAl₁₁O₁₇ from the Materials Project"]}, "unpaired_electrons": {"-1": 1, "-2": 0}, "capture_of_a_carrier": {"charge_before": -1, "captures": "electron", "zero_phonon_line_eV": 5.07, "relaxation_energy_eV": 1.42, "mean_phonon_energy_meV": 88, "huang_rhys_factor": 16.1, "classical_barrier_to_nonradiative_capture_eV": 2.35, "emission_peak_if_radiative_eV": 3.65, "emission_width_at_300_K_eV": 0.86}}, "bader_charges": {"method": "Bader's partition of r²SCAN's density in our DFT code, on VASP's structures and spins, in units of e. They are usually much smaller than formal charges.", "by_the_cell's_charge": {"−2": {"guest": 0.74, "atom_that_it_replaces": 2.6, "nearest_neighbours": [{"element": "O", "count": 6, "mean_charge": -1.7, "in_the_perfect_crystal": -1.73}]}}}, "second_code": {"method": "Our DFT code repeated the stable states in r²SCAN as single points on VASP's structures and spins, with its own PAW files and its own energies of the elements. It then searched each for a lower electronic state, with the spin free and the atoms held. The structures, the band edges, any change in a larger supercell and any hydrogen-like estimate are taken from the first calculation, so those aren't checked. For a localised carrier only the closed shell at its structure was repeated, since its energy is taken from that.", "levels_above_valence_band": {"(−1/−2)": {"VASP_eV": 3.04, "dft_eV": 3.01, "difference_as_percent_of_the_gap": -0.4}}, "formation_energy_from_the_elements_in_mid_gap": {"VASP_eV": 8.12, "dft_eV": 8.06, "difference_as_percent": -0.7}, "search_by_charge": {"−2": "It found no state more than 0.05 eV lower."}}}, "HSE06": {"method": {"name": "HSE06 supercell at one k-point, with the atoms relaxed from where r²SCAN left them after a search in PBEsol, and also from where the other hybrid did, and from its own state with a further hole, and corrected for its size, with r²SCAN's changes of energy in a larger supercell of 190 atoms", "program": "Our DFT code, after the semilocal runs in VASP 6.6.1, with our own scripts for the search, the relaxations and the size correction", "known_error": "As it's run here, against 18 measured levels of s and p elements on a site (13 in Si or Ge), this method was 0.08 eV off on average, or 9% of the gap (36% at worst), and mostly too high, where guessing mid-gap is 32% off. That passed our mark. The tests of the method as it's run here weren't blind: the calculation, and our rules for which values count, were refined after results on those cases had been seen, though nothing was fitted to them. It usually binds a localised hole less deeply than the study in r²SCAN does."}, "values": {"host_band_gap_eV": 8.12, "stable_charges": [1, 0, -1, -2], "further_charges_may_be_stable": true, "transition_levels": [{"charges": "+1/0", "above_valence_band_eV": 1.49, "below_conduction_band_eV": 6.63}, {"charges": "0/-1", "above_valence_band_eV": 1.77, "below_conduction_band_eV": 6.35}, {"charges": "-1/-2", "above_valence_band_eV": 2.16, "below_conduction_band_eV": 5.96}], "capture_of_a_carrier": {"charge_before": -1, "captures": "electron", "zero_phonon_line_eV": 5.96, "relaxation_energy_eV": 1.55, "mean_phonon_energy_meV": 89, "huang_rhys_factor": 17.4, "classical_barrier_to_nonradiative_capture_eV": 3.15, "emission_peak_if_radiative_eV": 4.41, "emission_width_at_300_K_eV": 0.9}}}, "DD-RSH-CAM": {"method": {"name": "DD-RSH-CAM supercell at one k-point, with the atoms relaxed from where r²SCAN left them after a search in PBEsol, and also from where the other hybrid did, and corrected for its size, with r²SCAN's changes of energy in a larger supercell of 190 atoms", "program": "Our DFT code, after the semilocal runs in VASP 6.6.1, with our own scripts for the search, the relaxations and the size correction", "known_error": "As it's run here, against 16 measured levels of s and p elements on a site (13 in Si or Ge), this method was 0.10 eV off on average, or 10% of the gap (42% at worst), and mostly too high, where guessing mid-gap is 31% off. That passed our mark. It gave no value for 2 more. The tests of the method as it's run here weren't blind: the calculation, and our rules for which values count, were refined after results on those cases had been seen, though nothing was fitted to them. Localised holes have come out over 1 eV too deep, which for Li in MgO is over 150% of the measured depth."}, "values": {"host_band_gap_eV": 9.99, "stable_charges": [3, 2, 1, 0, -1, -2], "transition_levels": [{"charges": "+3/+2", "above_valence_band_eV": 1.29, "below_conduction_band_eV": 8.7}, {"charges": "+2/+1", "above_valence_band_eV": 1.74, "below_conduction_band_eV": 8.25}, {"charges": "+1/0", "above_valence_band_eV": 2.6, "below_conduction_band_eV": 7.39}, {"charges": "0/-1", "above_valence_band_eV": 3.37, "below_conduction_band_eV": 6.62}, {"charges": "-1/-2", "above_valence_band_eV": 3.44, "below_conduction_band_eV": 6.55}], "capture_of_a_carrier": {"charge_before": -1, "captures": "electron", "zero_phonon_line_eV": 6.55, "relaxation_energy_eV": 1.68, "mean_phonon_energy_meV": 89, "huang_rhys_factor": 18.9, "classical_barrier_to_nonradiative_capture_eV": 3.53, "emission_peak_if_radiative_eV": 4.87, "emission_width_at_300_K_eV": 0.94}}}}, "agreement": "The functionals r²SCAN, HSE06 and DD-RSH-CAM agree that this defect can turn negative (an acceptor level), but not on whether it can also turn positive (a donor level): in r²SCAN it is stable at a charge of 0, −1 and −2; in HSE06 at +1, 0, −1 and −2; in DD-RSH-CAM at +3, +2, +1, 0, −1 and −2. A level counts here however deep it is, and needn't dope the crystal. In r²SCAN and HSE06 a state at a disputed charge isn't counted, so that difference may not be real. Further charges may be stable in r²SCAN and HSE06. Of the levels that can be compared, (0/−1) differs most: HSE06 and DD-RSH-CAM put it 22% and 34% of the way up their gaps, and differ by 12% of the gap. Levels that aren't settled in r²SCAN are left out of this comparison, and may differ more. These results aren't independent: the hybrids start from r²SCAN's structures and spins, from each other's, or from their own with a further hole, and try no other charge, and r²SCAN takes HSE06's band edges.", "formation_energy_from_the_elements_in_mid_gap": {"about": "The guest comes from its element at 0 K, and any atom that it replaces returns to its own, so no compound limits their chemical potentials. The Fermi level is in the middle of HSE06's gap, and each method has its own lowest charge there. The elements have r²SCAN's structures and magnetic orders in each method, but for weak moments and moves worth under 0.05 eV, and any change that r²SCAN found in a larger supercell is added in each, unless the notes on HSE06 say otherwise. Unless it's noted otherwise, the r²SCAN and rev-vdW-DF2 values are VASP's, shifted by our DFT code's difference from it on single points in r²SCAN. The HSE06 value comes from the same code and supercells as its levels, with no dispersion forces. The rev-vdW-DF2 value comes from single points in VASP on r²SCAN's structures and spins, at each charge within 0.5 eV of the lowest in r²SCAN. HSE06's and rev-vdW-DF2's formation energies haven't been checked against measurements.", "r²SCAN": {"program": "VASP, shifted towards our DFT code", "charge": -2, "energy_eV": 8.06}, "HSE06": {"program": "our DFT code", "charge": -2, "energy_eV": 8.01, "by_charge_with_fermi_level_at_valence_band_top_eV": {"+1": 10.71, "0": 12.2, "−1": 13.97, "−2": 16.13}}, "rev-vdW-DF2": {"program": "VASP, shifted towards our DFT code", "charge": -2, "energy_eV": 7.88}, "agreement": {"on_the_sign": "they agree", "spread_eV": 0.18, "spread_as_percent_of_the_mean_size": 2}}, "explaining_quantities": {"about": "These are for the first supercell, and the charges that came out stable, except those whose energy is only an estimate. Each functional relaxes from the last one's structure, and stops once it's predicted to gain under 8 meV more (16 in r²SCAN, after its first step), so distances may be a few hundredths of an Å off its own minimum, or still the last one's. One k-point can split bonds that should be equal, by as much as 6% for a soft centre in a narrow gap, and so a splitting of that size doesn't show a real distortion. A guest's move off its site may be false too. Orbitals are Kohn–Sham ones at the supercell's one k-point, which misses the band edges, and count from that functional's own valence-band top with no correction for the cell's charge, so they aren't transition levels. The nearest atoms needn't all be bonded.", "host_band_edges_on_r²SCAN's_structure_with_the_mean_potentials_aligned": {"r²SCAN": {"valence_band_top_eV": 0.0, "conduction_band_bottom_eV": 7.15}, "HSE06": {"valence_band_top_eV": -0.88, "conduction_band_bottom_eV": 7.23}}, "host_static_permittivity_in_r²SCAN_principal_values": [9.4, 9.4, 11.4], "r²SCAN": {"moments_and_shares": "within VASP's atomic spheres", "nearest_atoms_of_the_replaced_atom_Å": {"O": [1.86, 1.86, 1.86, 1.97, 1.97, 1.97]}, "by_charge": {"-1": {"nearest_atoms_Å": {"O": [2.12, 2.16, 2.16, 2.47, 2.47, 2.54]}, "guest_off_its_site_Å": 0.54, "largest_move_of_a_host_atom_Å": 0.54, "percent_of_the_trapped_carrier_on_the_guest": 11}, "-2": {"nearest_atoms_Å": {"O": [2.15, 2.15, 2.15, 2.48, 2.48, 2.48]}, "guest_off_its_site_Å": 0.48, "largest_move_of_a_host_atom_Å": 0.46, "the_cell's_moment_μB": 0, "highest_filled_orbital": {"eV": 1.31, "percent_on_the_guest": 10}, "lowest_empty_orbital": {"eV": 8.27, "percent_on_the_guest": 1}}}}, "HSE06": {"moments_and_shares": "Hirshfeld's and Voronoi's, in our DFT code", "nearest_atoms_of_the_replaced_atom_Å": {"O": [1.86, 1.86, 1.86, 1.97, 1.97, 1.97]}, "by_charge": {"+2": {"is_settled": false, "nearest_atoms_Å": {"O": [2.19, 2.19, 2.19, 2.48, 2.49, 2.62]}, "guest_off_its_site_Å": 0.56, "largest_move_of_a_host_atom_Å": 0.52, "the_cell's_moment_μB": 4, "moment_on_the_guest_μB": 0.13, "highest_filled_orbital": {"eV": 0.12, "percent_on_the_guest": 1}, "lowest_empty_orbital": {"eV": 1.73, "percent_on_the_guest": 2}}, "+1": {"nearest_atoms_Å": {"O": [2.19, 2.19, 2.19, 2.48, 2.48, 2.49]}, "guest_off_its_site_Å": 0.53, "largest_move_of_a_host_atom_Å": 0.51, "the_cell's_moment_μB": 3, "moment_on_the_guest_μB": 0.12, "highest_filled_orbital": {"eV": 0.23, "percent_on_the_guest": 1}, "lowest_empty_orbital": {"eV": 2.09, "percent_on_the_guest": 4}}, "0": {"nearest_atoms_Å": {"O": [2.16, 2.16, 2.18, 2.46, 2.51, 2.52]}, "guest_off_its_site_Å": 0.55, "largest_move_of_a_host_atom_Å": 0.54, "the_cell's_moment_μB": 2, "moment_on_the_guest_μB": 0.09, "highest_filled_orbital": {"eV": 0.71, "percent_on_the_guest": 4}, "lowest_empty_orbital": {"eV": 2.4, "percent_on_the_guest": 4}}, "-1": {"nearest_atoms_Å": {"O": [2.13, 2.16, 2.16, 2.47, 2.48, 2.56]}, "guest_off_its_site_Å": 0.54, "largest_move_of_a_host_atom_Å": 0.56, "the_cell's_moment_μB": 1, "moment_on_the_guest_μB": 0.05, "highest_filled_orbital": {"eV": 0.94, "percent_on_the_guest": 5}, "lowest_empty_orbital": {"eV": 2.88, "percent_on_the_guest": 5}}, "-2": {"nearest_atoms_Å": {"O": [2.14, 2.14, 2.14, 2.47, 2.48, 2.48]}, "guest_off_its_site_Å": 0.48, "largest_move_of_a_host_atom_Å": 0.45, "the_cell's_moment_μB": 0, "highest_filled_orbital": {"eV": 1.2, "percent_on_the_guest": 7}, "lowest_empty_orbital": {"eV": 9.27, "percent_on_the_guest": 0}}}}, "DD-RSH-CAM": {"moments_and_shares": "Hirshfeld's and Voronoi's, in our DFT code", "nearest_atoms_of_the_replaced_atom_Å": {"O": [1.86, 1.86, 1.86, 1.97, 1.97, 1.97]}, "by_charge": {"+3": {"nearest_atoms_Å": {"O": [2.16, 2.17, 2.18, 2.47, 2.56, 2.57]}, "guest_off_its_site_Å": 0.54, "largest_move_of_a_host_atom_Å": 0.51, "the_cell's_moment_μB": 3, "moment_on_the_guest_μB": 0.07, "highest_filled_orbital": {"eV": -0.14, "percent_on_the_guest": 1}, "lowest_empty_orbital": {"eV": 4.57, "percent_on_the_guest": 3}}, "+2": {"nearest_atoms_Å": {"O": [2.16, 2.17, 2.18, 2.46, 2.48, 2.56]}, "guest_off_its_site_Å": 0.51, "largest_move_of_a_host_atom_Å": 0.5, "the_cell's_moment_μB": 4, "moment_on_the_guest_μB": 0.15, "highest_filled_orbital": {"eV": 0.05, "percent_on_the_guest": 1}, "lowest_empty_orbital": {"eV": 4.58, "percent_on_the_guest": 4}}, "+1": {"nearest_atoms_Å": {"O": [2.17, 2.17, 2.17, 2.47, 2.48, 2.48]}, "guest_off_its_site_Å": 0.51, "largest_move_of_a_host_atom_Å": 0.49, "the_cell's_moment_μB": 3, "moment_on_the_guest_μB": 0.14, "highest_filled_orbital": {"eV": 0.16, "percent_on_the_guest": 1}, "lowest_empty_orbital": {"eV": 4.83, "percent_on_the_guest": 5}}, "0": {"nearest_atoms_Å": {"O": [2.15, 2.15, 2.17, 2.46, 2.51, 2.51]}, "guest_off_its_site_Å": 0.53, "largest_move_of_a_host_atom_Å": 0.51, "the_cell's_moment_μB": 2, "moment_on_the_guest_μB": 0.1, "highest_filled_orbital": {"eV": 0.64, "percent_on_the_guest": 4}, "lowest_empty_orbital": {"eV": 5.25, "percent_on_the_guest": 6}}, "-1": {"nearest_atoms_Å": {"O": [2.12, 2.16, 2.17, 2.46, 2.48, 2.54]}, "guest_off_its_site_Å": 0.52, "largest_move_of_a_host_atom_Å": 0.54, "the_cell's_moment_μB": 1, "moment_on_the_guest_μB": 0.05, "highest_filled_orbital": {"eV": 0.85, "percent_on_the_guest": 4}, "lowest_empty_orbital": {"eV": 5.58, "percent_on_the_guest": 6}}, "-2": {"nearest_atoms_Å": {"O": [2.14, 2.14, 2.15, 2.48, 2.48, 2.48]}, "guest_off_its_site_Å": 0.47, "largest_move_of_a_host_atom_Å": 0.45, "the_cell's_moment_μB": 0, "highest_filled_orbital": {"eV": 1.06, "percent_on_the_guest": 6}, "lowest_empty_orbital": {"eV": 11.22, "percent_on_the_guest": 0}}}}}, "structure": {"host": {"relaxed_in": "r²SCAN", "relaxed_by": "our DFT code", "cell": {"a": 4.759, "c": 12.996}, "sites": [["Al", "12c", 0, 0, 0.1481], ["O", "18e", 0.3064, 0, 0.25]], "starting_structure": "a measured one from the Crystallography Open Database"}, "defect_in_r²SCAN": {"supercell_vectors_Å": [[-4.759, -8.244, 0.0], [-9.519, 0.0, 0.0], [-4.759, -2.748, -8.664]], "the_16_nearest_atoms_from_the_guest_by_charge_Å": {"-1": [["O", 1.17, 1.73, -0.35], ["O", 0.86, -1.95, -0.35], ["O", -2.13, 0.03, -0.34], ["O", -0.86, 1.24, 1.95], ["O", 1.51, -0.04, 1.96], ["O", -0.8, -1.44, 1.94], ["O", -0.76, 1.38, -2.39], ["O", 1.55, -0.2, -2.41], ["Al", 2.36, 1.28, 1.1], ["Al", -2.43, 1.25, 1.03], ["O", -0.97, -1.45, -2.42], ["Al", -0.04, -2.81, 1.02], ["Al", -0.06, -0.09, 3.01], ["Al", -0.09, 2.77, -1.22], ["Al", 2.36, -1.52, -1.16], ["O", 3.02, 0.04, -0.31]], "-2": [["O", 0.95, -1.88, -0.39], ["O", -2.11, 0.12, -0.39], ["O", 1.15, 1.77, -0.39], ["O", -0.74, -1.38, 1.93], ["O", 1.56, 0.05, 1.93], ["O", -0.83, 1.33, 1.93], ["Al", 0.02, -2.73, 0.98], ["Al", 2.35, 1.39, 0.98], ["Al", -2.38, 1.35, 0.98], ["O", -0.91, -1.36, -2.46], ["O", 1.63, -0.11, -2.46], ["O", -0.72, 1.47, -2.46], ["Al", 0.0, 0.0, 2.97], ["Al", -2.43, -1.39, -1.2], ["Al", 2.43, -1.41, -1.2], ["Al", 0.01, 2.81, -1.2]]}}}, "notes": {"on all the methods": ["Charges from +4 to −2 were calculated, in a supercell of 80 atoms whose images lie 9.5 Å apart. There, at one mean-value k-point, away from Γ, VASP relaxed 101 defect structures with PBEsol, and then, with r²SCAN, the best at each charge that the defect held. A relaxation stops, often at its first step in the second functional, once it is predicted to gain under 4 meV more in the first or 8 meV in the second (16 after its first step), and that gain is counted. One that runs out of steps may have up to 50 meV left. The size correction (after Kumagai and Oba) uses a static permittivity of 9.4 to 11.4 by axis. Of the structures in PBEsol, 48 began from random distortions, at charges of +4, +3, +2, +1, 0 and −2, and two of these came to no usable end. Where PBEsol left other forms near the best there, the lowest few were relaxed in r²SCAN too. Last, four in PBEsol began from the best structure of a nearby charge. That stage found no clearly lower state that is counted.", "Only the nearest neighbours are listed, so longer bonds may be left out.", "Every value leaves out spin–orbit coupling, which in r²SCAN hardly changes the host's gap.", "The host was relaxed with its symmetry kept. On a coarser k-mesh that both codes took, VASP's gap with the supercell's PAW files differs from our DFT code's in HSE06 by −0.025 eV (−0.3%), and in DD-RSH-CAM by −0.117 eV (−1.2%). The conduction-band bottom is set by our DFT code's gap, so depths below it from VASP's cells would change by as much against VASP's own.", "DD-RSH-CAM's share of exact exchange comes from the electronic permittivity in r²SCAN, and wasn't made self-consistent. Fitted to the screening in the random-phase approximation on r²SCAN's bands, its inverse range is 1.56 Å⁻¹.", "The search can still miss a lower structure. In 91 settled defects of a random sample, twelve further random starting structures at each charge that they held lowered the least energy at some Fermi level by over 0.1 eV in 11, in r²SCAN's first supercell. The median of those falls was 0.4 eV (17% of the gap), and the largest 1.9 eV. Counting unstable charges too, 27 of 424 states fell by over 0.1 eV. This record's values include no such further random structures.", "To scale any error here, 0.1 eV is 1.2% of this crystal's gap in HSE06. The tests and other runs of ours that the methods' notes cite mostly used earlier builds of the programs."], "on r²SCAN": ["Aligned by the mean electrostatic potential, HSE06's valence-band top lies 0.88 eV below r²SCAN's, and its conduction-band bottom 0.07 eV above r²SCAN's, whose gap is 7.15 eV with the supercell's settings. Unless it is said below, a deep level stays put while those edges move, so its depth changes by that edge's shift.", "With r²SCAN, VASP also relaxed the states that are stable or nearly so in a larger supercell, of 190 atoms whose images lie 12.7 Å apart, and corrected them likewise. That changed their energies by −0.07 eV at −1 with the hole trapped, −0.13 eV at −1 with the hole trapped in another way and −0.38 eV at −2. The results include those changes, while the structures are the first cell's. Any other charge takes the change of the nearest one that was repeated without a trapped carrier. Counting from the valence-band top, the first cell alone gave (0/−1) not settled; (−1/−2) at 3.35 eV. A still larger cell might move (−1/−2) and the formation energy by up to as much again, either way.", "The level (0/−1) isn't given: a further hole may well be held like the one before it, but this method can't show how deeply. At the level (−1/−2) the hole is localised on a single O (one with 3 Al and 1 K neighbours). Its energy is taken from the orbital that it empties, in the distorted cell with that orbital filled, since r²SCAN would spread it out, and moves with the valence-band top from r²SCAN to HSE06. It isn't known whether the defect can turn positive.", "At a charge of −2, it has 6 O at 2.15 to 2.48 Å, where Al had 6 O at 1.86 to 1.97 Å, and lies 0.5 Å off the site. At a charge of −1 the defect has the localised hole. 58% of its orbital is on one O, with 23% on another O and 11% on one K nearby. The first O's 3 bonds to Al, of 1.75 to 1.86 Å, lengthen by between 0.06 and 0.11 Å, and its bond to K, of 2.15 Å, shortens by 0.03 Å.", "At a charge of −1 the defect can capture an electron from the conduction-band bottom, which frees 5.07 eV. The atoms then move, by 1.5 amu^½ Å in mass-weighted distance, and give 1.42 eV to phonons, so the emission peaks at 3.65 eV. That relaxation includes its change of −0.07 eV from the first supercell to the larger one in r²SCAN, since that cell changed the two charges' energies unequally. Of the first supercell's 1.49 eV, 0.47 eV is the correction for the cell's size, mostly for the ions' polarisation beyond it. The motion and its forces are only those within the cell. By the forces that set off that motion, the phonons' mean energy is 88 meV, and so the Huang–Rhys factor is 16. That makes the band 0.83 eV wide at half its height in the cold, and 0.86 eV at 300 K. The two states' parabolas cross 2.4 eV up, which is the classical barrier to capture without light. Any error in HSE06's gap passes into these energies. Stiff modes rule the phonons' mean energy, so the Huang–Rhys factor is a lower bound. In our tests of an earlier version of this method in GaN, emission peaks were 0.15 to 0.9 eV too low, or 4 to 26% of its gap.", "These further numbers aren't settled. States at a charge of +3, +2, +1 and 0 aren't counted, since this method can't put a further, loosely held hole on the same footing as the trapped first one. If they are counted, then by r²SCAN's own states, at +4, +3, +2, +1, 0, −1 and −2, without the trapped one, (+3/+2) lies 0.18 eV above the valence-band top, (+2/+1) lies 0.60 eV above the valence-band top, (+1/0) lies 1.35 eV above the valence-band top and (0/−1) lies 2.08 eV above the valence-band top.", "By this method a hole also traps itself in the perfect crystal, by 0.80 eV, so no more than the rest of its depth binds it to the defect.", "These numbers aren't settled, and are only for information. With the Fermi level at the valence-band top, the formation energy came out at 9.09 eV or less at a charge of 0. A bound isn't a run's energy, but that of the next charge with a weakly bound carrier added.", "O₂ is taken as no richer than at 1000 K and 1 bar, and all else is at 0 K. With the Fermi level less than 1.95 eV below the conduction-band bottom its energy is below zero, so it would form until it had pushed the Fermi level back.", "The supercell's shape and volume were held, and the strain around this K reaches its images, so the formation energies may be too high or too low.", "HSE06 often makes so wide a gap too narrow, by a few tenths of an eV or, in the widest, by over 2 eV, so levels may lie further from one edge or both than is given, and one just inside the true gap may be missed. The edges' error also passes into the formation energies of charged states, and of those with a shallow or localised carrier.", "The chemical potentials rest on energies at 0 K in r²SCAN, by our DFT code, of the elements, the host and any competing phases, each relaxed within its symmetry and searched for lower magnetic states in small cells. Those phases were picked from lists of known and predicted crystals by earlier calculations and learned potentials' estimates, so one may have been missed. Unmeasured cells that seem to be only the host with a little of the guest weren't counted.", "The potentials depend on a compound of which our lists have no measured structure. If it isn't really so stable, the defect would usually cost less."], "on HSE06": ["Our DFT code then relaxed the perfect cell and eleven of the defect's structures in HSE06, on the same lattice. The perfect cell's atoms hardly moved. The valence-band top and the gap of 8.12 eV are HSE06's by our DFT code for the crystal's own cell, whose atoms were relaxed likewise, but on a k-mesh and with its symmetry kept. That widened the gap by 0.01 eV.", "At a charge of +2 the last holes include some on the host's atoms, up to 4.1 Å from the guest. Their level of 0.32 eV is hardly deeper, if at all, than that of a hole in the perfect crystal, which we estimate at 0.25 eV. So that charge isn't counted. Whether a charge more positive than +1 is stable isn't known.", "At each structure's end our DFT code searched for a lower electronic state, with the net spin free. The atoms were held in that search, so it can miss a state that is lower only once they have moved. For the states that count it found none more than 0.03 eV lower.", "At a charge of +4 the defect was also relaxed from the structure and spin that it first had in DD-RSH-CAM, which gave no clearly lower state that it holds tightly. At a charge of +2 the defect was also relaxed from the structure and spin that it first had in DD-RSH-CAM, which gave no clearly lower state that it holds tightly. At a charge of 0 the defect was also relaxed from this hybrid's state at a charge of −1, with a further hole put on another O nearby, which gave the state that counts, whose gain on relaxing is from there. It takes the larger supercell's change at −1, whatever is said of its own charge.", "With r²SCAN, VASP also relaxed the states that are stable or nearly so in a larger supercell, of 190 atoms whose images lie 12.7 Å apart, and corrected them likewise. That changed their energies by −0.13 eV at −1 and −0.38 eV at −2. HSE06 wasn't run in that cell, and its energies at those charges are given the same changes. A still larger cell might move a level by up to as much again, either way. Any other charge takes the change of the nearest one that was repeated without a trapped carrier. Where its own hole is spread and not trapped, that state takes the change of the one without it.", "As the Fermi level rises through the gap, the defect's charge seems to go from +2 to +1, then 0, then −1, then −2. (+2/+1) isn't settled, and came out 0.32 eV above the valence-band top and 7.80 eV below the conduction-band bottom. (+1/0) lies 1.49 eV above the valence-band top and 6.63 eV below the conduction-band bottom. (0/−1) lies 1.77 eV above the valence-band top and 6.35 eV below the conduction-band bottom. (−1/−2) lies 2.16 eV above the valence-band top and 5.96 eV below the conduction-band bottom.", "Counting from the valence-band top, the study from r²SCAN's energies, in HSE06's gap of 8.11 eV on r²SCAN's structure, has (0/−1) not settled; (−1/−2) at 3.04 eV. That study's energy at a charge of −1 isn't plain r²SCAN's, whose self-interaction tends to spread a carrier. The trapped hole's energy is taken from its orbital, as calculated in the same structure without that carrier.", "At a charge of −2, it has 6 O at 2.14 to 2.48 Å, where Al had 6 O at 1.86 to 1.97 Å, and lies 0.5 Å off the site. At a charge of −1, with one unpaired electron and 84% of the atoms' spin on two O, it has 6 O at 2.13 to 2.56 Å, where Al had 6 O at 1.86 to 1.97 Å, and lies 0.5 Å off the site. At a charge of 0, with two unpaired electrons and 85% of the atoms' spin on four O, it has 6 O at 2.16 to 2.52 Å, where Al had 6 O at 1.86 to 1.97 Å, and lies 0.5 Å off the site. At a charge of +1, with three unpaired electrons and 87% of the atoms' spin on six O, it has 6 O at 2.19 to 2.49 Å, where Al had 6 O at 1.86 to 1.97 Å, and lies 0.5 Å off the site. At a charge of +2, with four unpaired electrons and 77% of the atoms' spin on six O, it has 6 O at 2.19 to 2.62 Å, where Al had 6 O at 1.86 to 1.97 Å, and lies 0.6 Å off the site.", "The defect's own relaxation in HSE06 gained 0.19 eV at +4, 0.47 eV at +3, 0.35 eV at +2, 0.07 eV at +1, 1.22 eV at 0, 0.20 eV at −1 and 0.00 eV at −2. With self-interaction taken out, the study in r²SCAN traps a hole 3.04 eV from the valence-band top, at a charge of −1. Methods can differ by half an eV or more on such a carrier, even on one structure.", "At a charge of −1 the defect can capture an electron from the conduction-band bottom, which frees 5.96 eV. The atoms then move, by 1.6 amu^½ Å in mass-weighted distance, and give 1.55 eV to phonons, so the emission peaks at 4.41 eV. Of that relaxation, 0.44 eV is the correction for the cell's size, mostly for the ions' polarisation beyond it. The motion and its forces are only those within the cell. By the forces that set off that motion, the phonons' mean energy is 89 meV, and so the Huang–Rhys factor is 17. That makes the band 0.87 eV wide at half its height in the cold, and 0.90 eV at 300 K. The two states' parabolas cross 3.2 eV up, which is the classical barrier to capture without light. Any error in HSE06's gap passes into these energies. Stiff modes rule the phonons' mean energy, so the Huang–Rhys factor is a lower bound. This hybrid's light, as it's calculated here, wasn't checked against measurement.", "HSE06 often makes so wide a gap too narrow, by a few tenths of an eV or, in the widest, by over 2 eV, so levels may lie further from one edge or both than is given, and one just inside the true gap may be missed.", "The search can miss holes that are trapped on separate anions, and the hybrid was given a further start for them only where its notes say so, on one choice of atoms. So a state with several holes may lie lower than any here, by some tenths of an eV or more, which would move or add levels on the valence band's side.", "A further hole began with its spin parallel to the others. "], "on DD-RSH-CAM": ["Our DFT code then relaxed the perfect cell and nine of the defect's structures in DD-RSH-CAM, on the same lattice. The perfect cell's atoms hardly moved. The valence-band top and the gap of 9.99 eV are DD-RSH-CAM's by our DFT code for the crystal's own cell, whose atoms were relaxed likewise, but on a k-mesh and with its symmetry kept. That widened the gap by 0.01 eV. DD-RSH-CAM's share of exact exchange falls from 100% at short range to 32% at long range, which is the inverse of the crystal's electronic permittivity, and is half way between at 0.3 Å.", "At each structure's end our DFT code searched for a lower electronic state, with the net spin free. The atoms were held in that search, so it can miss a state that is lower only once they have moved. For the states that count it found none more than 0.03 eV lower.", "At a charge of +2 the defect was also relaxed from the structure and spin that it first had in HSE06, which gave no clearly lower state that it holds tightly.", "With r²SCAN, VASP also relaxed the states that are stable or nearly so in a larger supercell, of 190 atoms whose images lie 12.7 Å apart, and corrected them likewise. That changed their energies by −0.13 eV at −1 and −0.38 eV at −2. DD-RSH-CAM wasn't run in that cell, and its energies at those charges are given the same changes. A still larger cell might move a level by up to as much again, either way. Any other charge takes the change of the nearest one that was repeated without a trapped carrier. Where its own hole is spread and not trapped, that state takes the change of the one without it.", "As the Fermi level rises through the gap, the defect's charge goes from +3 to +2, then +1, then 0, then −1, then −2. (+3/+2) lies 1.29 eV above the valence-band top and 8.70 eV below the conduction-band bottom. (+2/+1) lies 1.74 eV above the valence-band top and 8.25 eV below the conduction-band bottom. (+1/0) lies 2.60 eV above the valence-band top and 7.39 eV below the conduction-band bottom. (0/−1) lies 3.37 eV above the valence-band top and 6.62 eV below the conduction-band bottom. (−1/−2) lies 3.44 eV above the valence-band top and 6.55 eV below the conduction-band bottom.", "Counting from the valence-band top, the study from r²SCAN's energies, in HSE06's gap of 8.1 eV, has (0/−1) not settled; (−1/−2) at 3.04 eV. That puts (−1/−2) 5.07 eV below HSE06's conduction-band bottom. That study's energy at a charge of −1 isn't plain r²SCAN's, whose self-interaction tends to spread a carrier. The trapped hole's energy is taken from its orbital, as calculated in the same structure without that carrier.", "At a charge of −2, it has 6 O at 2.14 to 2.48 Å, where Al had 6 O at 1.86 to 1.97 Å, and lies 0.5 Å off the site. At a charge of −1, with one unpaired electron and 67% of the atoms' spin on one O, it has 6 O at 2.12 to 2.54 Å, where Al had 6 O at 1.86 to 1.97 Å, and lies 0.5 Å off the site. At a charge of 0, with two unpaired electrons and 69% of the atoms' spin on two O, it has 6 O at 2.15 to 2.51 Å, where Al had 6 O at 1.86 to 1.97 Å, and lies 0.5 Å off the site. At a charge of +1, with three unpaired electrons and 71% of the atoms' spin on three O, it has 6 O at 2.17 to 2.48 Å, where Al had 6 O at 1.86 to 1.97 Å, and lies 0.5 Å off the site. At a charge of +2, with four unpaired electrons and 74% of the atoms' spin on four O, it has 6 O at 2.16 to 2.56 Å, where Al had 6 O at 1.86 to 1.97 Å, and lies 0.5 Å off the site.", "The defect's own relaxation in DD-RSH-CAM gained 0.54 eV at +4, 1.01 eV at +3, 0.81 eV at +2, 0.18 eV at +1, 0.80 eV at 0, 0.36 eV at −1 and 0.01 eV at −2. With self-interaction taken out, the study in r²SCAN traps a hole 3.04 eV from the valence-band top, at a charge of −1. Methods can differ by half an eV or more on such a carrier, even on one structure.", "At a charge of −1 the defect can capture an electron from the conduction-band bottom, which frees 6.55 eV. The atoms then move, by 1.6 amu^½ Å in mass-weighted distance, and give 1.68 eV to phonons, so the emission peaks at 4.87 eV. Of that relaxation, 0.47 eV is the correction for the cell's size, mostly for the ions' polarisation beyond it. The motion and its forces are only those within the cell. By the forces that set off that motion, the phonons' mean energy is 89 meV, and so the Huang–Rhys factor is 19. That makes the band 0.91 eV wide at half its height in the cold, and 0.94 eV at 300 K. The two states' parabolas cross 3.5 eV up, which is the classical barrier to capture without light. Any error in DD-RSH-CAM's gap passes into these energies. Stiff modes rule the phonons' mean energy, so the Huang–Rhys factor is a lower bound. This hybrid's light, as it's calculated here, wasn't checked against measurement.", "The charge −1 is stable by only 0.03 eV, which is within this method's error, so it may not be stable at all. In our tests on oxides of Zn, Cd or main-group metals, DD-RSH-CAM's gap was usually wider than the measured one, in nine of them by 0.7 eV on average. So this gap may be too wide, and levels may lie nearer one edge or both than is given.", "The search can miss holes that are trapped on separate anions, and the hybrid was given a further start for them only where its notes say so, on one choice of atoms. So a state with several holes may lie lower than any here, by some tenths of an eV or more, which would move or add levels on the valence band's side."]}, "run_times": ["HSE06 single point, with a search for lower states, in our DFT code (80 atoms): 145 s on 8 vCPUs (AMD EPYC).", "HSE06 relaxation, with a search for lower states, in our DFT code, 2 runs (80 atoms): 60 to 774 s each on 8 vCPUs (AMD EPYC).", "HSE06 band edges of the host in our DFT code (10 atoms): 10 s on 16 vCPUs (AMD EPYC).", "HSE06 relaxation of the host's own cell in our DFT code (10 atoms): 27 s on 8 vCPUs (Intel Xeon).", "HSE06 band edges of the host in our DFT code (10 atoms): 23 s on 8 vCPUs (AMD EPYC).", "HSE06 relaxation, with a search for lower states, in our DFT code, 10 runs (80 atoms): 13 to 42 s each on one H200.", "DD-RSH-CAM single point, with a search for lower states, in our DFT code (80 atoms): 190 s on 8 vCPUs (AMD EPYC).", "DD-RSH-CAM relaxation, with a search for lower states, in our DFT code (80 atoms): 142 s on 8 vCPUs (AMD EPYC).", "DD-RSH-CAM band edges of the host in our DFT code (10 atoms): 16 s on 16 vCPUs (AMD EPYC).", "DD-RSH-CAM relaxation of the host's own cell in our DFT code (10 atoms): 128 s on 8 vCPUs (Intel Xeon).", "DD-RSH-CAM band edges of the host in our DFT code (10 atoms): 110 s on 8 vCPUs (Intel Xeon).", "DD-RSH-CAM relaxation, with a search for lower states, in our DFT code, 9 runs (80 atoms): 18 to 51 s each on one H200.", "HSE06 single point, with a search for lower states, in our DFT code (80 atoms): 9 s on one H200.", "DD-RSH-CAM single point, with a search for lower states, in our DFT code (80 atoms): 10 s on one H200.", "HSE06 single point of a reference in our DFT code, 2 runs (1 atoms): 11 to 16 s each on 8 vCPUs (AMD EPYC).", "r²SCAN single point, with a search for lower states, in our DFT code, 3 runs (80 atoms): 33 to 42 s each on 8 vCPUs (AMD EPYC, Intel Xeon).", "r²SCAN single point of a reference in our DFT code, 2 runs (1 atoms): 3 to 4 s each on 8 vCPUs (AMD EPYC)."]}